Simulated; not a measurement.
{"formula": "InGa8Al2", "space_group": "C2/m", "property": "plasma frequency and Fermi velocity", "method": {"name": "r²SCAN", "program": "The DFT code and BoltzTraP2 26.3.1", "known_error": "In our tests on 28 metals, its plasma frequencies missed the measured ones by 13% in the median and were mostly too high, most of all in the magnets Fe and FeSn, at 1.7 and 2.6 times the measured."}, "notes": ["BoltzTraP2 interpolated the bands from 5631 irreducible k-points. The sums over the Fermi surface are at 300 K, without spin–orbit coupling. The plasma frequency is Drude's, unscreened. All electrons are taken to have one mean free path λ, which isn't calculated. Correlations that make electrons heavier are left out."], "structure": {"cell": {"a": 9.052, "b": 9.438, "c": 5.759, "beta": 118.47}, "sites": [["In", "2a", 0, 0, 0], ["Ga", "4g", 0, 0.2964, 0], ["Ga", "4i", 0.3165, 0, 0.0509], ["Ga", "8j", 0.189, 0.1354, 0.5606], ["Al", "4h", 0, 0.3546, 0.5]], "relaxed_in": "r²SCAN", "starting_structure": "a calculated one from the Alexandria database"}, "values": {"plasma_frequency_eV": 6.59, "rms_fermi_velocity_1e5_m_per_s": 10.1, "resistivity_times_mean_free_path_1e-16_ohm_m2": 12.1, "lowest_plasma_frequency_eV": 6.42, "highest_plasma_frequency_eV": 6.9, "resistivity_times_mean_free_path_along_best_axis_1e-16_ohm_m2": 11.2, "resistivity_times_mean_free_path_along_worst_axis_1e-16_ohm_m2": 12.5}, "ground_state": {"method": "r²SCAN", "program": "dft", "energy_above_hull_meV_per_atom": 109, "magnetic_order": "none"}, "notes_on_the_results": {"notes": ["The plasma frequency is 6.90 eV at 13° from the normal to the ab plane, 6.45 at 13° from a and 6.42 along b, with a root mean square of 6.59. On their own k-mesh, these sums have 0.32 states per eV and atom at the Fermi level.", "The resistivity times λ is 11.2 × 10⁻¹⁶ Ω m² at 6° from the normal to the ab plane and 12.5 across that direction, with a harmonic mean of 12.1."]}, "run_times": {"this_property": ["r²SCAN single point with band energies, 11 runs (11 atoms, 245 k-points): from 14 s (bands at 116 k-points) to 67 s (bands at 1,877 k-points) on 16 vCPUs (AMD EPYC), summing to 5.9 min.", "BoltzTraP2, band interpolation and Boltzmann transport, 4 runs (11 atoms, 7 bands): from 13 s (735 irreducible k-points) to 29 s (1,972 irreducible k-points) on 4 vCPUs (AMD EPYC), summing to 71 s.", "BoltzTraP2, band interpolation and Boltzmann transport (11 atoms, 7 bands, 5,631 irreducible k-points): 91 s on 32 vCPUs (Intel Xeon).", "Together these used 2.5 vCPU-hours."]}}